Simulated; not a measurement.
{"reaction": "W(NtBu)2(OiPr)2 → W(NtBu)2(OH)(OiPr) + propene", "what": "Loss of an alkene from OiPr in bis(tert-butylimido)diisopropoxotungsten, in the gas", "ligands": {"NtBu": "tert-butylimido", "OiPr": "isopropoxo", "OH": "hydroxo"}, "about": "Each species is calculated as one uncharged molecule in vacuum, in its lowest form found, whatever its form in a real solid, liquid or vapour. Molecules are chosen to fill series, and some have never been made.", "method": {"program": "The DFT code, in Gaussian basis sets, with all electrons and scalar relativity (X2C).", "structures": "Shapes, conformers and spins were searched with the learned potential OrbMol-v2. The lowest few of each spin were then relaxed in PBE0-D3(BJ), which also gave the harmonic vibrations. That used x2c-TZVPPall on C and H, and the energies' basis on other atoms.", "energies": "Single points on those structures, each with a search for lower electronic states, in x2c-TZVPPall (quadruple zeta from K on) with added diffuse functions, and with no counterpoise correction. Open shells are unrestricted, and so is a singlet where that lowers it. Each species has the spin that is lowest in ωB97M-V, which is the main method. ωB97M(2) is a double hybrid.", "thermal_terms": "An ideal gas at 1 bar, of rigid rotors with PBE0-D3(BJ)'s unscaled harmonic vibrations. The entropy of modes under about 100 cm⁻¹ is damped by Grimme's formula. Only one conformer counts, so entropies and free energies of floppy molecules are rough. All the methods share these terms, and the spin–orbit shift.", "charges_and_bond_orders": "Intrinsic charges and spin populations come from the DFT code's own form of intrinsic atomic orbitals, and bond orders are Wiberg–Mayer indices in similar orbitals.", "spin_orbit_coupling": "Its shift is that of self-consistent two-component PBE0, in a triple-zeta basis with spin–orbit core potentials on heavy atoms. A light degenerate radical has its first-order lowering instead, and a free F, Cl or Br atom has its hydride's shift plus that lowering (an atom's from the DFT code's built-in PBE atom)."}, "check_against_measurements": "This kind of step is unchecked, as the check had no such case. On 16 measured enthalpies of reductive elimination (of H2, CH4, SiH4 or a halogen, mostly from groups 13 and 14), ωB97M-V is off by a mean of 11 kJ/mol (3.7%), and passes the marks that were set beforehand.", "check_of_the_search": "Of 139 random reactions that were searched again, with 2.5 times the effort and other random starts, 0 of 263 species and 2 of 32 saddles came out over 4 kJ/mol lower. The largest fall in a barrier was 41 kJ/mol (13%). The reaction enthalpies moved by a mean of 0.1 kJ/mol (0.04%). That leaves out 1 whose repeat hadn't ended.", "products_less_reactants": {"enthalpy_at_298_K_kJ_per_mol": {"ωB97M-V": 72.0, "PBE0-D3(BJ)": 81.6, "r²SCAN-D4": 76.6, "ωB97M(2)": 76.9}, "agreement": "The 4 values agree on its sign. They span 10 kJ/mol, or 13% of ωB97M-V's.", "its_parts_kJ_per_mol": {"ωB97M-V electronic energy": 82.7, "spin–orbit shift": 0.0, "PBE0-D3(BJ) zero-point energy": -12.4, "heating to 298 K": 1.6}, "PBE0-D3(BJ)_entropy_at_298_K_J_per_mol_K": 189, "ωB97M-V_Gibbs_energy_at_1_bar_kJ_per_mol": {"298 K": 16, "500 K": -26, "700 K": -67}, "D3(BJ)_dispersion's_part_of_PBE0's_value_kJ_per_mol": 16.5}, "barrier": {"path": "One step, in the reactant's spin, in which a hydrogen moves from the alkyl group's second carbon to the ligand's donor atom, whose bond to that group breaks. No other mechanism was searched, and one may be faster.", "search": "It's the lowest found in 48 tries with the learned potential OrbMol-v2, refined in PBE0-D3(BJ). It was followed downhill to both sides in PBE0-D3(BJ) too.", "check_against_measurements": "This kind of step is unchecked, as the check had no such case. A check on 9 measured activation energies (of β-hydride elimination from alkyls of B, Al and Ga, and of the decay of SiH4, Si2H6 and GeH4) missed its marks, as only 5 gave a saddle in PBE0. With ωB97M-V added for such saddles, 9 of the same cases give one, and ωB97M-V is off by a mean of 10 kJ/mol (6.3%), and most on Si2H6, whose saddle lies under its products. Its changes between like molecules are 83% off, and too few are clear for a verdict.", "from_the_separate_reactants_to_the_saddle_without_tunnelling": {"enthalpy_at_298_K_kJ_per_mol": {"ωB97M-V": 245.0, "PBE0-D3(BJ)": 240.8, "r²SCAN-D4": 225.7, "ωB97M(2)": 246.6}, "agreement": "The 4 values agree on its sign. They span 21 kJ/mol, or 9% of ωB97M-V's.", "its_parts_kJ_per_mol": {"ωB97M-V electronic energy": 265.6, "spin–orbit shift": -0.2, "PBE0-D3(BJ) zero-point energy": -21.0, "heating to 298 K": 0.6}, "PBE0-D3(BJ)_entropy_at_298_K_J_per_mol_K": 10, "ωB97M-V_Gibbs_energy_at_1_bar_kJ_per_mol": {"298 K": 242, "500 K": 240, "700 K": 238}, "D3(BJ)_dispersion's_part_of_PBE0's_value_kJ_per_mol": -2.4}, "saddle_in_PBE0-D3(BJ)": {"imaginary_wavenumber_cm⁻¹": 1466, "breaking": [{"bond": "C–H", "length_Å": 1.262, "order": 0.48}, {"bond": "O–C", "length_Å": 2.176, "order": 0.22}], "forming": [{"bond": "O–H", "length_Å": 1.444, "order": 0.23}], "moving_hydrogen's_intrinsic_charge_e": 0.35, "centre's_intrinsic_charge_e": 1.64, "atoms_Å": "W 0.000 0.000 0.000; C -1.165 3.279 -1.539; C 0.266 2.743 -1.552; C 1.196 3.741 -0.864; C 0.723 2.517 -2.993; N 0.311 1.504 -0.843; H -1.501 3.425 -0.510; H -1.841 2.572 -2.023; H -1.226 4.234 -2.065; H 1.186 4.704 -1.379; H 2.219 3.360 -0.859; H 0.886 3.892 0.171; H 0.712 3.453 -3.557; H 1.738 2.116 -3.008; H 0.067 1.802 -3.492; C -3.767 -0.168 -1.077; C -2.567 -1.025 -1.483; C -2.946 -2.505 -1.410; C -2.151 -0.676 -2.912; N -1.479 -0.785 -0.584; H -4.090 -0.420 -0.064; H -3.498 0.890 -1.098; H -4.611 -0.327 -1.751; H -3.771 -2.733 -2.088; H -3.248 -2.769 -0.394; H -2.089 -3.124 -1.680; H -1.292 -1.279 -3.209; H -2.966 -0.858 -3.616; H -1.865 0.375 -2.972; C 2.225 -1.365 -2.580; C 2.608 -1.026 -1.153; C 3.693 -1.935 -0.615; O 1.476 -1.144 -0.315; H 3.088 -1.278 -3.244; H 1.845 -2.387 -2.633; H 1.448 -0.686 -2.934; H 2.958 0.014 -1.119; H 3.359 -2.974 -0.640; H 4.601 -1.847 -1.215; H 3.932 -1.675 0.417; C -2.865 0.926 2.686; C -2.160 -0.364 2.647; C -1.475 -0.902 3.738; O -0.273 0.301 1.792; H -2.455 1.588 3.447; H -2.864 1.412 1.714; H -3.907 0.704 2.955; H -2.261 -0.951 1.735; H -1.545 -0.402 4.697; H -0.572 -0.370 3.035; H -1.253 -1.962 3.742"}}, "rates": {"method": "Transition-state theory for this one path, with no tunnelling or recrossing. It's capped where the step or its reverse would outrun the collisions of hard spheres 5 Å across. It's the forward rate alone, in the high-pressure limit, so a small molecule at a reactor's pressure can be far slower, and a surface far faster. The rates aren't checked against measurements, and an error of 10 kJ/mol changes one 8-fold at 300 °C. The methods share their entropies, whose error can be tenfold too, and isn't in the spread.", "200 °C": {"log10_of_the_rate_per_s": {"ωB97M-V": -13.5, "PBE0-D3(BJ)": -13.1, "r²SCAN-D4": -11.4, "ωB97M(2)": -13.7}, "spread_across_methods_in_powers_of_ten": 2.3, "in_ωB97M-V": {"set_by": "the saddle", "ΔH_kJ_per_mol": 246, "log10_of_the_prefactor_of_exp(−ΔH/RT)_per_s": 13.6}}, "300 °C": {"log10_of_the_rate_per_s": {"ωB97M-V": -8.7, "PBE0-D3(BJ)": -8.3, "r²SCAN-D4": -7.0, "ωB97M(2)": -8.9}, "spread_across_methods_in_powers_of_ten": 1.9, "in_ωB97M-V": {"set_by": "the saddle", "ΔH_kJ_per_mol": 246, "log10_of_the_prefactor_of_exp(−ΔH/RT)_per_s": 13.7}}, "400 °C": {"log10_of_the_rate_per_s": {"ωB97M-V": -5.3, "PBE0-D3(BJ)": -5.0, "r²SCAN-D4": -3.8, "ωB97M(2)": -5.4}, "spread_across_methods_in_powers_of_ten": 1.6, "in_ωB97M-V": {"set_by": "the saddle", "ΔH_kJ_per_mol": 246, "log10_of_the_prefactor_of_exp(−ΔH/RT)_per_s": 13.8}}}, "species": [{"species": "W(NtBu)2(OiPr)2", "name": "bis(tert-butylimido)diisopropoxotungsten", "formula": "C14H32N2O2W", "spin": "singlet", "starts_relaxed": {"by the learned potential": 48, "by DFT, until clearly higher": 2}, "in_PBE0-D3(BJ)": {"bonds_to_the_centre": [{"ligand": "NtBu", "count": 2, "distances_Å": {"W–N": 1.748}, "bond_order": 1.82, "relaxed_force_constant_N_per_m": 748, "ligand's_intrinsic_charge_e": -0.45}, {"ligand": "OiPr", "count": 2, "distances_Å": {"W–O": 1.886}, "bond_order": 0.84, "relaxed_force_constant_N_per_m": 399, "ligand's_intrinsic_charge_e": -0.37}], "angles_degrees": {"N–W–N": [111], "N–W–O": [108, 109], "O–W–O": [112]}, "centre's_charge_e": {"intrinsic": 1.64, "Bader": 2.7}, "dipole_moment_D": 0.96, "highest_filled_level_eV": -6.36, "orbital_gap_eV": 6.08, "zero_point_energy_kJ_per_mol": 1180.4, "entropy_at_298_K_J_per_mol_K": 722, "strongest_harmonic_infrared_bands_[cm⁻¹,km/mol]": [[1022, 489], [1154, 410], [1311, 443], [3048, 220], [3134, 300]], "atoms_Å": "W 0.000 0.000 0.000; C -0.068 2.667 -2.750; C 0.192 2.877 -1.259; C -0.967 3.646 -0.626; C 1.496 3.649 -1.064; N 0.317 1.610 -0.605; H -0.991 2.105 -2.899; H 0.751 2.105 -3.202; H -0.158 3.625 -3.266; H -1.073 4.631 -1.085; H -0.794 3.776 0.443; H -1.902 3.098 -0.756; H 1.439 4.629 -1.543; H 1.696 3.790 -0.001; H 2.331 3.098 -1.499; C -3.469 0.302 -1.596; C -2.543 -0.913 -1.612; C -3.295 -2.144 -1.107; C -2.028 -1.163 -3.028; N -1.426 -0.683 -0.747; H -3.827 0.493 -0.583; H -2.938 1.189 -1.944; H -4.334 0.139 -2.243; H -4.154 -2.360 -1.746; H -3.653 -1.979 -0.089; H -2.636 -3.013 -1.101; H -1.348 -2.016 -3.037; H -2.856 -1.369 -3.710; H -1.485 -0.290 -3.393; C 2.259 -1.131 -2.680; C 2.633 -0.876 -1.235; C 3.732 -1.796 -0.749; O 1.498 -1.070 -0.410; H 3.120 -0.979 -3.334; H 1.905 -2.157 -2.802; H 1.463 -0.453 -2.994; H 2.958 0.167 -1.129; H 3.419 -2.838 -0.842; H 4.640 -1.652 -1.338; H 3.963 -1.597 0.298; C -2.299 1.165 2.631; C -1.467 -0.100 2.658; C -1.022 -0.472 4.055; O -0.311 0.078 1.858; H -1.722 2.004 3.026; H -2.599 1.404 1.609; H -3.200 1.047 3.236; H -2.054 -0.923 2.231; H -1.886 -0.652 4.697; H -0.429 0.336 4.489; H -0.410 -1.375 4.035"}}, {"species": "W(NtBu)2(OH)(OiPr)", "name": "bis(tert-butylimido)(hydroxo)(isopropoxo)tungsten", "formula": "C11H26N2O2W", "spin": "singlet", "starts_relaxed": {"by the learned potential": 48, "by DFT, until clearly higher": 2}, "in_PBE0-D3(BJ)": {"bonds_to_the_centre": [{"ligand": "NtBu", "count": 2, "distances_Å": {"W–N": 1.746}, "bond_order": 1.84, "relaxed_force_constant_N_per_m": 754, "ligand's_intrinsic_charge_e": -0.43}, {"ligand": "OH", "count": 1, "distances_Å": {"W–O": 1.911}, "bond_order": 0.83, "relaxed_force_constant_N_per_m": 384, "ligand's_intrinsic_charge_e": -0.41}, {"ligand": "OiPr", "count": 1, "distances_Å": {"W–O": 1.881}, "bond_order": 0.85, "relaxed_force_constant_N_per_m": 406, "ligand's_intrinsic_charge_e": -0.37}], "angles_degrees": {"N–W–N": [112], "N–W–O": [107, 108, 109], "O–W–O": [112]}, "centre's_charge_e": {"intrinsic": 1.64, "Bader": 2.69}, "dipole_moment_D": 1.53, "highest_filled_level_eV": -6.51, "orbital_gap_eV": 6.12, "zero_point_energy_kJ_per_mol": 958.7, "entropy_at_298_K_J_per_mol_K": 647, "strongest_harmonic_infrared_bands_[cm⁻¹,km/mol]": [[666, 259], [1025, 221], [1156, 195], [1309, 455], [3136, 217]], "atoms_Å": "W 0.000 0.000 0.000; C -0.275 3.428 2.209; C -0.622 1.950 2.383; C 0.141 1.372 3.573; C -2.126 1.792 2.594; N -0.225 1.253 1.195; H 0.796 3.548 2.040; H -0.555 3.996 3.098; H -0.805 3.844 1.350; H -0.124 1.901 4.491; H 1.216 1.467 3.414; H -0.094 0.315 3.698; H -2.386 0.738 2.701; H -2.674 2.195 1.740; H -2.448 2.322 3.492; C -1.392 -2.452 2.593; C -1.671 -2.432 1.092; C -1.388 -3.809 0.492; C -3.126 -2.044 0.833; N -0.819 -1.475 0.453; H -0.346 -2.700 2.782; H -1.594 -1.473 3.029; H -2.021 -3.190 3.095; H -2.028 -4.566 0.949; H -0.346 -4.089 0.659; H -1.572 -3.798 -0.583; H -3.336 -1.059 1.254; H -3.805 -2.768 1.288; H -3.323 -2.005 -0.239; O 1.874 -0.338 -0.162; H 2.181 -1.243 -0.218; C -3.034 1.355 -1.582; C -1.603 1.718 -1.923; C -1.423 2.049 -3.388; O -0.753 0.629 -1.605; H -3.123 1.115 -0.521; H -3.349 0.484 -2.158; H -3.706 2.185 -1.807; H -1.296 2.578 -1.314; H -1.715 1.196 -4.005; H -2.041 2.905 -3.664; H -0.381 2.289 -3.602"}}, {"species": "propene", "name": "propene", "formula": "C3H6", "smiles": "C=CC", "spin": "singlet"}], "run_times": ["search over shapes, conformers and spins, with the learned potential OrbMol-v2, 3 runs (9 to 51 atoms): 18 to 894 s each on 4 vCPUs (AMD EPYC).", "PBE0-D3(BJ) relaxations and vibrations, in the DFT code (51 atoms): 901 s on 32 vCPUs (AMD EPYC).", "single points in four functionals, with PBE0's charges and bond orders, in the DFT code, 2 runs (51 atoms): 380 to 406 s each on 32 vCPUs (AMD EPYC).", "PBE0-D3(BJ) relaxations and vibrations, in the DFT code (42 atoms): 1,248 s on 16 vCPUs (AMD EPYC).", "single points in four functionals, with PBE0's charges and bond orders, in the DFT code (42 atoms): 325 s on 16 vCPUs (AMD EPYC).", "PBE0-D3(BJ) relaxations and vibrations, in the DFT code (9 atoms): 12 s on 4 vCPUs (AMD EPYC).", "single points in four functionals, with PBE0's charges and bond orders, in the DFT code (9 atoms): 27 s on 4 vCPUs (AMD EPYC).", "PBE0 single points without and with spin–orbit coupling, in the DFT code, 3 runs (42 to 51 atoms): 45 to 77 s each on 16 vCPUs (AMD EPYC).", "PBE0 single points without and with spin–orbit coupling, in the DFT code (9 atoms): 4 s on 4 vCPUs (AMD EPYC).", "search for the saddle point, with the learned potential OrbMol-v2 (51 atoms): 2,441 s on 4 vCPUs (AMD EPYC).", "PBE0-D3(BJ) saddle search and vibrations, in the DFT code (51 atoms): 1,743 s on 32 vCPUs (AMD EPYC)."]}